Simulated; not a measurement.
{"formula": "MgHgSnS4", "space_group": "Imma", "property": "spin–orbit splittings at the band edges", "method": {"name": "r²SCAN with spin–orbit coupling", "program": "dft", "known_error": "In our tests on 11 semiconductors with no atom heavier than tellurium, r²SCAN's split-off energies were typically 5% under the measured ones (in Carrier and Wei, arXiv:cond-mat/0403409), while its gaps are usually too narrow, and its spin splittings have had only one test against measurement (Sakano et al., arXiv:1205.3005)."}, "notes": ["The bands, and so the gap, were made self-consistent with spin–orbit coupling, with no atom moved.", "The crystal has an inversion, which with time reversal keeps every level twofold, so no band's spins are split."], "caution": "The crystal's structure or ground state is in some doubt; see the notes after the results.", "structure": {"cell": {"a": 7.618, "b": 7.727, "c": 10.667}, "sites": [["Mg", "4c", 0.25, 0.25, 0.25], ["Hg", "4e", 0, 0.25, 0.6524], ["Sn", "4a", 0, 0, 0], ["S", "8h", 0, 0.0296, 0.236], ["S", "8i", 0.2312, 0.25, 0.0048]], "relaxed_in": "r²SCAN", "starting_structure": "a calculated one from the Alexandria database"}, "values": {"r²SCAN_gap_without_the_coupling_eV": 0.89, "r²SCAN_gap_with_the_coupling_eV": 0.89, "valence_top_at": "Γ", "conduction_bottom_at": "Γ", "valence_spin_splitting_meV": 0, "valence_spin_splitting_coefficient_α_eV_Å": 0, "conduction_spin_splitting_meV": 0, "conduction_spin_splitting_coefficient_α_eV_Å": 0}, "ground_state": {"method": "r²SCAN", "program": "dft", "energy_above_hull_meV_per_atom": 3, "magnetic_order": "none"}, "notes_on_the_results": {"notes": ["Without the coupling, neither edge is a threefold level that lies clear of the other bands, so no split-off energy is given.", "The remaining notes are on the crystal's structure and ground state.", "Without spin–orbit coupling, a narrow gap in r²SCAN of a compound of Sb, Te, Hg or Tl can be too wide as well as too narrow."]}, "run_times": {"this_property": ["r²SCAN+SOC single point with band energies (14 atoms, 48 k-points, with a search for the band edges over many further k-points): 9 s on 16 vCPUs (Intel Xeon)."]}}